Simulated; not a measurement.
{"formula": "CoAs3", "space_group": "Im-3", "property": "point defect", "of": {"defect": "C on As's site"}, "method": {"name": "r²SCAN supercell at one k-point, searched from several starting structures in PBEsol, corrected for its size, and set against HSE06's band edges", "program": "VASP 6.6.1, with our DFT code for the band edges and the permittivity, and pydefect 0.10.1 for the correction", "known_error": "Twenty-four acceptors' levels were 0.26 eV from measured ones on average, and mostly too deep; formation energies were 0.5 eV off for Schottky and Frenkel pairs, nearly all in halides, and a like calculation of neutral oxygen vacancies was 0.8 eV off."}, "notes": ["This method can miss carriers that trap themselves on low-spin Co in its oxides, so it may miss one on Co here, and a shallow level may in truth be deep."], "caution": "Some of these results are doubtful; see the notes after them.", "structure": {"cell": {"a": 8.2}, "sites": [["Co", "8c", 0.25, 0.25, 0.25], ["As", "24g", 0, 0.1507, 0.3417]], "relaxed_in": "r²SCAN", "starting_structure": "a measured one from the Crystallography Open Database"}, "values": {"host_band_gap_eV": 0.61, "stable_charges": [0, -1], "transition_levels": [{"charges": "0/-1", "above_valence_band_eV": 0.0, "below_conduction_band_eV": 0.61, "kind": "shallow acceptor"}], "formation_energy_with_fermi_level_at_valence_band_top_eV": {"0": 3.5, "-1": 3.5}, "formation_energy_with_fermi_level_in_mid_gap_eV": 3.2, "growth_for_these_energies": {"favours_the_defect": "most", "chemical_potentials_from_elements_at_0_K_eV": {"C": 0.0, "As": -0.31}, "in_equilibrium_with": ["elemental C", "solid CoAs₂ from the Materials Project"]}}, "ground_state": {"method": "r²SCAN", "program": "our DFT code", "energy_above_hull_meV_per_atom": 0, "magnetic_order": "none"}, "notes_on_the_results": {"notes": ["Charges from +1 to −1 were calculated, in a supercell of 64 atoms whose images lie 11.6 Å apart. There, at one mean-value k-point, away from Γ, VASP relaxed nine defect structures with PBEsol, and then, with r²SCAN, the best at each charge that the defect held. A relaxation stops, often at its first step in the second functional, once it is predicted to gain under 4 meV more in the first or 8 meV in the second, and that gain is counted. One that runs out of steps may have up to 50 meV left. The size correction (after Kumagai and Oba) uses a static permittivity of 24, from our DFT code's perturbation theory with r²SCAN. That functional gives this crystal a direct gap of only 0.18 eV, so the permittivity is a rough one, from a coarse k-mesh that avoids the points of high symmetry.", "Aligned by the mean electrostatic potential, HSE06's valence-band top lies 0.06 eV below r²SCAN's, and its conduction-band bottom 0.42 eV above r²SCAN's, whose gap is 0.13 eV with the supercell's settings. Unless it is said below, a deep level stays put while those edges move, so its depth changes by that edge's shift.", "The level (0/−1) is shallow: no deeper state of its hole was found by a search that began in PBEsol, and a hydrogen-like model with a calculated band mass of 0.1 free-electron masses binds it by under 0.01 eV.", "At a charge of −1, it has 2 As at 2.15 to 2.29 Å and 2 Co at 2.19 Å, where As had 2 Co at 2.33 Å and 2 As at 2.47 to 2.60 Å.", "With the Fermi level at the valence-band top, the formation energy is 4.31 eV at a charge of +1. By these runs that charge is never stable, and in a larger cell the defect may not keep it.", "With so narrow a gap in r²SCAN the bands are far from parabolic, so the band mass is rough, and so is a shallow level's depth. Only the nearest neighbours are listed, so longer bonds may be left out. HSE06 may make the gap of a non-magnetic compound of Co far too wide, as it does pyrite's by over 1 eV, so levels may lie nearer one edge or both than is given. The edges' error also passes into the formation energies of charged states, and of those with a shallow or localised carrier.", "The remaining notes are on the crystal's structure and ground state.", "In r²SCAN, a gap as narrow as this crystal's is often half the real one, or less."]}, "run_times": {"this_property": ["Our DFT code, r²SCAN single point (16 atoms, 32 k-points): 14 s on 4 vCPUs (Intel Xeon Platinum 8175M).", "Our DFT code, HSE06 single point with band energies, 2 runs (16 atoms, 4×4×4 k-mesh): 55 s (bands at 2 k-points) and 2.3 min (bands at 1 k-point) on 16 vCPUs.", "Our DFT code, r²SCAN single point with band energies (16 atoms, 4×4×4 k-mesh, bands at 4 k-points): 8 s on 4 vCPUs (Intel Xeon 6975P-C).", "Our DFT code, r²SCAN DFPT permittivity and Born charges with their ground state (16 atoms, 3×3×3 k-mesh): 26 min on 4 vCPUs (Intel Xeon 6975P-C).", "Our DFT code, r²SCAN DFPT Γ-point phonons with their ground state (16 atoms, 3×3×3 k-mesh): 93 min on 4 vCPUs (Intel Xeon Platinum 8124M).", "pydefect, finite-size charge corrections, 8 runs: 2 to 3 s each on 4 vCPUs, summing to 19 s.", "Its runs, timed or not, include those on the perfect crystal, and any on an element, but not those behind its hull of competing phases."]}}